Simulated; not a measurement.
{"formula": "Sb2O3(TeO3)2", "space_group": "P2_1/c", "property": "Bader charges", "method": {"name": "r²SCAN, with Bader's analysis of the density", "program": "our DFT code", "known_error": "In our tests on over 100 crystals, our DFT code's and VASP's mean charges of an element differed by 0.01 e in the median, and by about 0.3 e at most, in perchlorates, where our DFT code's match a calculation with all the electrons."}, "notes": ["Sites are numbered by element in the order of the structure's list, and are given only where an element's atoms differ by 0.05 e or more.", "A Bader charge is not an oxidation state: in a salt it's usually smaller, and in an alloy it also counts how the atoms share the space.", "Our own script averages the atoms' charges, and gives any maximum of the density on a bond between two like atoms of a non-metal or metalloid to those atoms.", "The values leave out spin–orbit coupling.", "The remaining notes are on the crystal's structure and ground state.", "The gap in r²SCAN is typically 20 to 30% too narrow, by our tests."], "structure": {"cell": {"a": 6.971, "b": 7.515, "c": 14.327, "beta": 103.94}, "sites": [["Sb", "4e", 0.0534, 0.2072, 0.9352], ["Sb", "4e", 0.376, 0.0076, 0.6046], ["Te", "4e", 0.1193, 0.6509, 0.821], ["Te", "4e", 0.4763, 0.0797, 0.8431], ["O", "2a", 0, 0, 0], ["O", "2d", 0.5, 0, 0.5], ["O", "4e", 0.084, 0.5932, 0.6894], ["O", "4e", 0.1079, 0.0874, 0.3559], ["O", "4e", 0.1941, 0.1975, 0.5586], ["O", "4e", 0.1956, 0.687, 0.0494], ["O", "4e", 0.2784, 0.0377, 0.7274], ["O", "4e", 0.3023, 0.079, 0.9245], ["O", "4e", 0.3983, 0.6738, 0.8327], ["O", "4e", 0.4538, 0.1752, 0.3175]], "relaxed_in": "r²SCAN", "starting_structure": "a calculated one from the Open Quantum Materials Database"}, "values": {"mean_charges_e": {"Sb": 3.18, "Te": 2.47, "O": -1.26}, "charges_of_unlike_sites_e": {"O1": -1.31, "O2": -1.34, "O3": -1.23, "O4": -1.26, "O5": -1.27, "O6": -1.29, "O7": -1.22, "O8": -1.24, "O9": -1.25, "O10": -1.22}, "mean_basin_volumes_Å3": {"Sb": 8.7, "Te": 18.3, "O": 14.2}}, "ground_state": {"method": "r²SCAN", "program": "our DFT code", "energy_above_hull_meV_per_atom": 27, "magnetic_order": "none"}, "notes_on_the_results": {"notes": ["The remaining notes are on the crystal's structure and ground state.", "The crystal lies 27 meV per atom above another structure of this formula, one from the Materials Project in space group P2_1/c too but with its atoms arranged differently."]}, "run_times": {"this_property": ["Our DFT code, r²SCAN single point with Bader charges (52 atoms, 60 k-points): 41 s on 16 vCPUs (Intel Xeon)."]}}